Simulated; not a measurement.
{"formula": "C6H18I6N2Pb", "space_group": "P2_1/c", "property": "refractive index and optical absorption", "method": {"name": "r²SCAN+rVV10 by independent particles, moved to HSE06's gap, without excitons, local fields, phonons or spin–orbit coupling", "program": "dft", "known_error": "In our tests on 54 crystals with direct gaps over 1.2 eV, it missed the refractive index measured below the gap by 3% on average, while Abbe numbers were about a quarter too high, and absorption near the edge was often only half the measured."}, "notes": ["Local fields would lower the index and the absorption most for light polarised perpendicular to its layers. In our tests on four layered semiconductors, that index less the one within the layers was 0.2 to 0.6 too high, so a large birefringence may be half the real one, and a small one many times too small or of the wrong sign. If p, d or f levels of Pb and I form a band edge, spin–orbit coupling mixes them, which can shrink the spread between polarisations.", "The onsets share the error of HSE06's gap. In our tests on ten halides of Tl or Pb, HSE06 without spin–orbit coupling missed the measured gap by 0.3 eV on average, either way.", "In our tests on five halides of Tl or Pb, HSE06's gap with the coupling was 0.4 to 1.0 eV narrower than the measured one.", "Coordinates of k are in the reciprocal axes of the conventional cell.", "The remaining notes are on the crystal's structure and ground state.", "Without spin–orbit coupling, the gap in r²SCAN+rVV10 of a halide of Tl or Pb is typically about 10% too narrow.", "With spin–orbit coupling a gap in r²SCAN+rVV10 is usually too narrow, so it needn't be nearer the real one than the gap without."], "caution": "Some of these results are doubtful; see the notes after them.", "values": {"refractive_index_at_long_wavelengths": 2.0, "electronic_permittivity": 4.0, "refractive_index_at_589_nm": 2.12, "refractive_index_at_589_nm_by_polarisation": {"at 33° from c": 2.05, "along b": 2.1, "at 41° from a": 2.19}, "birefringence_at_long_wavelengths": 0.127, "birefringence_at_589_nm": 0.135, "abbe_number": 9.8, "onset_of_direct_absorption_at_1_per_μm_eV": 2.89, "onset_above_band_gap_eV": 0.03, "onset_of_direct_absorption_at_10_per_μm_eV": 3.42, "direct_absorption_at_589_nm_per_μm": 0, "efficiency_of_an_ideal_solar_cell_0.5_μm_thick_by_direct_absorption_percent": 5.8}, "structure": {"cell": {"a": 13.885, "b": 8.977, "c": 8.468, "beta": 98.3}, "sites": [["N", "4e", 0.1883, 0.047, 0.6083], ["H", "4e", 0.1341, 0.5173, 0.0467], ["H", "4e", 0.1757, 0.1574, 0.5776], ["H", "4e", 0.1854, 0.0388, 0.7294], ["H", "4e", 0.2459, 0.7289, 0.0508], ["H", "4e", 0.2862, 0.0206, 0.4446], ["H", "4e", 0.3019, 0.6782, 0.2426], ["H", "4e", 0.3394, 0.0756, 0.6385], ["H", "4e", 0.4051, 0.6621, 0.5797], ["H", "4e", 0.4092, 0.6838, 0.9487], ["Pb", "2a", 0, 0, 0], ["C", "4e", 0.286, 0.0013, 0.5719], ["C", "4e", 0.3045, 0.6608, 0.1152], ["C", "4e", 0.3987, 0.7176, 0.0685], ["I", "4e", 0.0451, 0.6977, 0.8176], ["I", "4e", 0.2269, 0.0748, 0.0314], ["I", "4e", 0.472, 0.1355, 0.2815]], "relaxed_in": "r²SCAN+rVV10", "starting_structure": "a measured one from the Crystallography Open Database"}, "ground_state": {"method": "r²SCAN+rVV10", "program": "dft", "energy_above_hull_meV_per_atom": 65, "magnetic_order": "none"}, "notes_on_the_results": {"notes": ["Every transition is moved up by 0.31 eV, which makes the least direct gap 2.88 eV, as in HSE06. That is also its band gap, to within 0.02 eV.", "The transition across r²SCAN+rVV10's least direct gap, at the zone-boundary point k = (0.5, 0, 0), is allowed: its Kane energy 2|p|²/m is 2.00 eV, as a mean over polarisations. Another strong transition lies only 0.10 eV higher, and isn't counted.", "Some polarisation reaches 1 per μm at 2.88 eV, and at 3.42 eV all of them do, a spread of 0.54 eV. The first polarisation lies along c and the last perpendicular to the bc plane, 89° apart.", "Up to 10 eV, the mean ε₂, smoothed by 0.1 eV, has peaks of 5.7 at 4.2 eV and 5.4 at 7.4 eV.", "Sunlight (AM1.5G) offers 2.6 mA/cm² above the band gap of 2.87 eV, of which a film 500 nm thick on a mirror, with no reflection at its front, absorbs 2.4. With only the radiative loss of a perfect absorber with that gap, a film's efficiency would be 5.8%.", "Spin–orbit coupling, which is left out, narrows the least direct gap by 0.88 eV, and may move the onsets by as much. The absorption at 589 nm could then be much stronger. The Abbe number would be lower, with the edge so near to blue light. A solar cell's efficiency could be far from this one.", "The remaining notes are on the crystal's structure and ground state.", "The ground state's band edges weren't searched for again with spin–orbit coupling, so its gap with that may be too wide."]}, "run_times": {"this_property": ["HSE06 single point with band energies (66 atoms, 4 k-points, bands at 6 k-points): 47 s on 32 vCPUs (AMD EPYC).", "r²SCAN+rVV10 single point with independent-particle optics (66 atoms, 18 k-points, 381 bands, k·p interpolation between the k-points): 64 s on 16 vCPUs (AMD EPYC).", "r²SCAN+rVV10 single point with independent-particle optics (66 atoms, 18 k-points, 1 k-point for the optics, 107 empty bands): 52 s on 16 vCPUs (AMD EPYC).", "Together these used 56 vCPU-minutes."]}}